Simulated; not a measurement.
{"formula": "AgCd2GaSe4", "space_group": "Pm", "property": "electric field gradients and quadrupole couplings", "method": {"name": "r²SCAN+rVV10", "program": "dft", "known_error": "In our tests on 74 crystals, 83 quadrupole couplings of various elements lay typically 10% from the measured ones, and within 25% four times in five, though small ones can be far off."}, "notes": ["The gradients are for atoms at rest. Vzz is the tensor's principal value of largest size. A coupling is the size of eQVzz/h, for the isotope's tabulated quadrupole moment Q (Stone, IAEA, INDC(NDS)-0833, 2021). A site's number counts its element's sites in the structure's order.", "The remaining notes are on the crystal's structure and ground state.", "r²SCAN+rVV10 puts Cu's and Ag's filled d levels too high, so such a compound's gap is typically 0.6 to 1.1 eV too narrow, and can close."], "caution": "Some of these results are doubtful; see the notes after them.", "structure": {"cell": {"a": 6.955, "b": 4.15, "c": 7.418, "beta": 90.74}, "sites": [["Ag", "1a", 0, 0, 0], ["Cd", "1b", 0.0236, 0.5, 0.4978], ["Cd", "1b", 0.4805, 0.5, 0.8529], ["Ga", "1a", 0.4998, 0, 0.3322], ["Se", "1a", 0.1573, 0, 0.3217], ["Se", "1a", 0.6291, 0, 0.0341], ["Se", "1b", 0.1146, 0.5, 0.8296], ["Se", "1b", 0.6249, 0.5, 0.4947]], "relaxed_in": "r²SCAN+rVV10", "starting_structure": "a calculated one from the Materials Project"}, "values": {"sites": {"Ag": {"Vzz_1e21_V_per_m2": 4.79, "asymmetry": 0.57}, "Cd1": {"Vzz_1e21_V_per_m2": -8.33, "asymmetry": 0.85}, "Cd2": {"Vzz_1e21_V_per_m2": -9.92, "asymmetry": 0.75}, "Ga": {"Vzz_1e21_V_per_m2": -5.19, "asymmetry": 0.59, "Vzz_axis": "at 34° to its shortest bond (to Se)", "isotope": "69Ga", "quadrupole_coupling_size_MHz": 21.4, "highest_NQR_line_MHz": 11.3}, "Se1": {"Vzz_1e21_V_per_m2": 19.7, "asymmetry": 0.38}, "Se2": {"Vzz_1e21_V_per_m2": 18.1, "asymmetry": 0.22}, "Se3": {"Vzz_1e21_V_per_m2": -11.4, "asymmetry": 0.7}, "Se4": {"Vzz_1e21_V_per_m2": 14.6, "asymmetry": 0.8}}}, "ground_state": {"method": "r²SCAN+rVV10", "program": "dft", "energy_above_hull_meV_per_atom": 80, "magnetic_order": "none"}, "notes_on_the_results": {"notes": ["By Löwdin's projections, Ga's p orbital along the axis of Vzz holds 0.58 electrons, and the two across it 0.55 each on average. These counts move charge from anions to cations, so they compare only between sites with like neighbours, and to about 0.03 electron. In our tests an imbalance of under 0.2 electron followed the gradient poorly.", "At Ag, Cd1, Cd2, Se1, Se2, Se3 and Se4, a coarser mesh of k-points may change the gradient by up to a quarter, or by 0.04 × 10²¹ V/m² where it is small.", "Where the asymmetry is near 1, Vzz's sign and axis say little.", "The remaining notes are on the crystal's structure and ground state.", "Another structure of this formula, one from Alexandria in space group I-42m, lies 78 meV per atom below the crystal."]}, "run_times": {"this_property": ["r²SCAN+rVV10 single point with electric field gradients, 2 runs (8 atoms): 42 s (910 k-points) and 68 s (1,792 k-points) on 16 vCPUs (AMD EPYC).", "r²SCAN+rVV10 single point (8 atoms, 400 k-points): 32 s on 16 vCPUs (AMD EPYC).", "Together these used 38 vCPU-minutes."]}}